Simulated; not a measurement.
{"material": "Lu on 3C-SiC(110)", "family": "contacts to silicon carbide", "design": {"semiconductor": "3C-SiC", "face": "(110)", "contact": "Lu"}, "name": "Lu on 3C-SiC(110)", "semiconductor": "3C-SiC", "semiconductor_face": "(110)", "contact": "Lu", "contact_structure": "hcp", "contact_space_group": "P6_3/mmc", "spin": "none, so any magnetic order is left out", "terminating_element": null, "segregated_element": null, "method": "Periodic cells of alternating semiconductor and contact, each with two interfaces and its own orientation of the contact, which takes the strain. The learned potential PET-MAD chose each cell's endings and arrangement. Our DFT code then relaxed all but the semiconductor's middle in r²SCAN (PAW, 480 eV). A barrier joins r²SCAN's Fermi level to the bulk's HSE06 band edges through the electrostatic potential in that middle, with spin–orbit coupling in the valence edge. It and the interface energy are means of the cell's two interfaces. The interface energy is against the bulk semiconductor and the strained contact, whose strain energy is the learned potential's, at the chemical potentials given, which are in the middle of any range that is left free, and against the pure element for any added atoms. That with no reservoir has each cell at the potentials that favour it least, of those that the two crystals allow. A relaxation has settled once its forces are under 0.12 eV/Å and the next step promises under 0.03 eV, or once they are under 0.35 eV/Å and two steps have gained under 0.03 eV.", "check_against_measurements": {"summary": "This method failed its comparison with measurements on such contacts. Against 8 published barriers of cleanly laid or reacted contacts on bare 6H-SiC, it was 0.39 eV off (root mean square), and 0.18 eV too high on average. Seven more, on oxygen-covered 3C-SiC, were 0.71 eV too low. Over all 15, the difference between two contacts was 0.51 eV off, which is worse than the 0.41 eV of predicting none, and had the right sign in only 12 of 23 pairs that differ by 0.2 eV or more. Most compounds, and interface energies, are unchecked. The calculated gaps are 0.11 to 0.14 eV under the measured ones in Hara's thesis (Kyoto University). So these values are this method's, and aren't known to be a real contact's.", "properties": {}}, "known_limit": "Where our DFT code holds a lanthanide's 4f shell in the core, it uses pslibrary's PAW files with an added f projector. That projector was set by agreement with VASP, so a repeat in VASP isn't wholly independent.", "notes": ["with one cell, the barrier is that of the arrangement found, and another search could give a different one", "the 4f electrons of Lu are held in the core, as for a trivalent atom", "every interface is clean and at 0 K; the search lets the outer 3 to 4 Å of each crystal mix, which for a reactive metal can take up most or all of the contact, as that may be only 11 Å thick", "the search is short and can miss the lowest arrangement, and the barriers have no image lowering or band bending", "the k-mesh is shifted to leave out the zone's centre, so states at a band's very edge aren't sampled; a negative barrier means that the Fermi level lies in the band, and its size is rough", "VASP supplied the band edges' small steps from the k-mesh to the true extrema, and the spin–orbit shift"], "electron_barrier_eV": 0.9, "hole_barrier_eV": 1.32, "hse06_band_gap_eV": 2.22, "interface_energy_J_per_m2": 0.79, "interface_energy_with_no_reservoir_J_per_m2": 0.79, "values_are": "means over the cells", "cells_without_a_result": 0, "barrier_standard_error_eV": 0.27, "barrier_standard_error_is": "from the 0.27 eV by which such a contact's cells usually scatter", "chemical_potentials_against_the_elements_eV": {"Si": -0.36, "C": -0.36, "Lu": 0.0}, "cells": [{"contact_face": "(0001)", "contact_strains_percent": [1.1, -1.0], "area_angstrom2": 53.6, "formula": "C48Lu30Si48", "electron_barrier_eV": 0.9, "hole_barrier_eV": 1.32, "interface_energy_J_per_m2": 0.79, "k_mesh": [6, 4, 1], "largest_force_eV_per_angstrom": 0.061, "relaxation_settled": true, "thickest_mixed_layer_angstrom": 0.0, "contact_atoms": 30, "contact_atoms_over_3.6_angstrom_from_the_semiconductors": 20, "structure_from_the_learned_potential": {"lattice_angstrom": [[-6.157, 0.0, 0.0], [-3.079, -8.707, 0.0], [0.342, 3.951, 34.924]], "species": ["Lu", "Lu", "Lu", "Lu", "Lu", "Lu", "Lu", "Lu", "Lu", "Lu", "C", "C", "C", "Si", "Si", "Si", "Si", "C", "Si", "Si", "Si", "C", "C", "C", "C", "Si", "Si", "C", "Si", "C", "Si", "C", "Si", "C", "Si", "C", "Si", "C", "Si", "C", "Si", "C", "Si", "C", "Si", "C", "Si", "C", "Si", "C", "Si", "C", "Si", "C", "Si", "C", "Si", "C", "Si", "C", "Si", "C", "Si", "C", "Si", "C", "Si", "C", "Si", "C", "Si", "C", "Si", "C", "Si", "C", "Si", "C", "Si", "C", "Si", "C", "Si", "C", "Si", "C", "Si", "C", "Si", "C", "Si", "C", "C", "C", "C", "Si", "Si", "Si", "C", "Si", "Si", "Si", "Si", "C", "C", "C", "Lu", "Lu", "Lu", "Lu", "Lu", "Lu", "Lu", "Lu", "Lu", "Lu", "Lu", "Lu", "Lu", "Lu", "Lu", "Lu", "Lu", "Lu", "Lu", "Lu"], "cartesian_positions_angstrom": [[-1.898, -4.106, -13.428], [-8.051, -7.646, -13.43], [-1.919, -0.549, -13.417], [-5.078, -5.802, -13.367], [-5.064, -2.364, -13.355], [-3.046, -5.863, -10.793], [-3.043, -2.344, -10.779], [-6.158, -7.632, -10.579], [-6.167, -0.468, -10.507], [-6.131, -4.03, -10.366], [-3.076, -1.053, -8.571], [-6.164, -5.508, -8.506], [-3.082, -5.398, -8.496], [-4.583, -6.504, -8.426], [-7.736, -6.506, -8.418], [-4.64, -2.098, -8.421], [-1.507, -2.104, -8.416], [-6.155, -1.064, -8.344], [-6.156, -8.709, -6.99], [-6.159, -4.383, -6.975], [-3.079, -4.351, -6.97], [-4.624, -3.281, -6.941], [-1.535, -3.282, -6.935], [-4.613, -7.624, -6.909], [-7.7, -7.626, -6.906], [-3.078, -8.698, -6.888], [-7.693, -6.523, -5.383], [-6.157, -1.092, -5.363], [-4.619, -6.522, -5.384], [-3.078, -1.089, -5.416], [-4.62, -2.181, -5.393], [-6.156, -5.436, -5.396], [-1.537, -2.181, -5.392], [-3.078, -5.435, -5.399], [-6.157, -4.354, -3.848], [-7.696, -7.619, -3.848], [-3.079, -4.354, -3.848], [-4.618, -7.619, -3.848], [-3.079, 0.0, -3.848], [-4.618, -3.265, -3.848], [0.0, 0.0, -3.848], [-1.539, -3.265, -3.848], [-4.618, -2.177, -2.309], [-6.157, -5.442, -2.309], [-1.539, -2.177, -2.309], [-3.079, -5.442, -2.309], [-4.618, -6.531, -2.309], [-3.079, -1.088, -2.309], [-7.696, -6.531, -2.309], [-6.157, -1.088, -2.309], [-3.079, 0.0, -0.77], [-4.618, -3.265, -0.77], [0.0, 0.0, -0.77], [-1.539, -3.265, -0.77], [-3.079, -4.354, -0.77], [-4.618, -7.619, -0.77], [-6.157, -4.354, -0.77], [-7.696, -7.619, -0.77], [-4.618, -6.531, 0.77], [-3.079, -1.088, 0.77], [-7.696, -6.531, 0.77], [-6.157, -1.088, 0.77], [-1.539, -2.177, 0.77], [-3.079, -5.442, 0.77], [-4.618, -2.177, 0.77], [-6.157, -5.442, 0.77], [-3.079, -4.354, 2.309], [-4.618, -7.619, 2.309], [-6.157, -4.354, 2.309], [-7.696, -7.619, 2.309], [0.0, 0.0, 2.309], [-1.539, -3.265, 2.309], [-3.079, 0.0, 2.309], [-4.618, -3.265, 2.309], [-1.539, -2.177, 3.848], [-3.079, -5.442, 3.848], [-4.618, -2.177, 3.848], [-6.157, -5.442, 3.848], [-7.696, -6.531, 3.848], [-6.157, -1.088, 3.848], [-4.618, -6.531, 3.848], [-3.079, -1.088, 3.848], [0.003, -0.004, 5.393], [-1.539, -3.258, 5.398], [-3.079, -0.004, 5.392], [-4.618, -3.26, 5.396], [-6.154, -4.346, 5.384], [-7.695, -7.624, 5.362], [-3.08, -4.346, 5.383], [-4.617, -7.62, 5.417], [-7.697, -6.521, 6.888], [-3.075, -5.449, 6.905], [-6.162, -5.447, 6.908], [-3.084, -1.106, 6.935], [-6.152, -1.105, 6.939], [-1.54, -2.174, 6.969], [-4.618, -2.208, 6.976], [-4.62, -6.532, 6.991], [-7.7, -7.599, 8.34], [-6.187, -8.638, 8.417], [-3.056, -8.633, 8.422], [-3.035, -4.331, 8.418], [-6.19, -4.332, 8.427], [-1.535, -3.224, 8.491], [-4.611, -3.336, 8.508], [-4.622, -7.586, 8.57], [-4.64, -1.85, 10.361], [-7.674, -6.986, 10.501], [-4.61, -5.449, 10.577], [-1.566, -0.161, 10.776], [-1.557, -3.67, 10.79], [-5.696, -0.169, 13.34], [-5.679, -3.608, 13.359], [-5.765, -7.061, 13.409], [-2.705, -1.906, 13.423], [-2.709, -5.448, 13.418], [-1.587, -0.14, 16.092], [-7.757, -7.132, 16.104], [-4.683, -5.359, 16.116], [-1.592, -3.643, 16.086], [-4.68, -1.884, 16.102], [-5.736, -0.138, 18.812], [-5.75, -7.1, 18.829], [-2.654, -5.38, 18.803], [-5.735, -3.606, 18.802], [-2.665, -1.894, 18.818]]}, "structure_relaxed_in_r2scan": {"lattice_angstrom": [[-6.157, 0.0, 0.0], [-3.079, -8.707, 0.0], [0.394, 3.936, 34.942]], "species": ["Lu", "Lu", "Lu", "Lu", "Lu", "Lu", "Lu", "Lu", "Lu", "Lu", "C", "C", "C", "Si", "Si", "Si", "Si", "C", "Si", "Si", "Si", "C", "C", "C", "C", "Si", "Si", "C", "Si", "C", "Si", "C", "Si", "C", "Si", "C", "Si", "C", "Si", "C", "Si", "C", "Si", "C", "Si", "C", "Si", "C", "Si", "C", "Si", "C", "Si", "C", "Si", "C", "Si", "C", "Si", "C", "Si", "C", "Si", "C", "Si", "C", "Si", "C", "Si", "C", "Si", "C", "Si", "C", "Si", "C", "Si", "C", "Si", "C", "Si", "C", "Si", "C", "Si", "C", "Si", "C", "Si", "C", "Si", "C", "C", "C", "C", "Si", "Si", "Si", "C", "Si", "Si", "Si", "Si", "C", "C", "C", "Lu", "Lu", "Lu", "Lu", "Lu", "Lu", "Lu", "Lu", "Lu", "Lu", "Lu", "Lu", "Lu", "Lu", "Lu", "Lu", "Lu", "Lu", "Lu", "Lu"], "cartesian_positions_angstrom": [[-1.96, -4.122, -13.43], [-8.086, -7.655, -13.445], [-1.964, -0.598, -13.406], [-5.117, -5.841, -13.411], [-5.064, -2.384, -13.401], [-3.098, -5.931, -10.74], [-3.045, -2.434, -10.688], [-6.151, -7.717, -10.384], [-6.196, -0.596, -10.502], [-6.171, -4.051, -10.341], [-3.071, -1.041, -8.611], [-6.159, -5.54, -8.538], [-3.081, -5.362, -8.52], [-4.564, -6.518, -8.412], [-7.753, -6.513, -8.415], [-4.663, -2.086, -8.434], [-1.484, -2.102, -8.426], [-6.154, -1.016, -8.341], [-6.156, -8.713, -6.986], [-6.156, -4.393, -6.982], [-3.077, -4.34, -6.971], [-4.626, -3.277, -6.952], [-1.527, -3.279, -6.941], [-4.615, -7.62, -6.894], [-7.698, -7.62, -6.897], [-3.077, -8.681, -6.871], [-7.692, -6.52, -5.38], [-6.157, -1.09, -5.36], [-4.62, -6.521, -5.378], [-3.079, -1.094, -5.419], [-4.624, -2.182, -5.394], [-6.156, -5.433, -5.398], [-1.533, -2.182, -5.391], [-3.078, -5.43, -5.402], [-6.157, -4.354, -3.848], [-7.696, -7.619, -3.848], [-3.079, -4.354, -3.848], [-4.618, -7.619, -3.848], [-3.079, 0.0, -3.848], [-4.618, -3.265, -3.848], [0.0, 0.0, -3.848], [-1.539, -3.265, -3.848], [-4.618, -2.177, -2.309], [-6.157, -5.442, -2.309], [-1.539, -2.177, -2.309], [-3.079, -5.442, -2.309], [-4.618, -6.531, -2.309], [-3.079, -1.088, -2.309], [-7.696, -6.531, -2.309], [-6.157, -1.088, -2.309], [-3.079, 0.0, -0.77], [-4.618, -3.265, -0.77], [0.0, 0.0, -0.77], [-1.539, -3.265, -0.77], [-3.079, -4.354, -0.77], [-4.618, -7.619, -0.77], [-6.157, -4.354, -0.77], [-7.696, -7.619, -0.77], [-4.618, -6.531, 0.77], [-3.079, -1.088, 0.77], [-7.696, -6.531, 0.77], [-6.157, -1.088, 0.77], [-1.539, -2.177, 0.77], [-3.079, -5.442, 0.77], [-4.618, -2.177, 0.77], [-6.157, -5.442, 0.77], [-3.079, -4.354, 2.309], [-4.618, -7.619, 2.309], [-6.157, -4.354, 2.309], [-7.696, -7.619, 2.309], [0.0, 0.0, 2.309], [-1.539, -3.265, 2.309], [-3.079, 0.0, 2.309], [-4.618, -3.265, 2.309], [-1.539, -2.177, 3.848], [-3.079, -5.442, 3.848], [-4.618, -2.177, 3.848], [-6.157, -5.442, 3.848], [-7.696, -6.531, 3.848], [-6.157, -1.088, 3.848], [-4.618, -6.531, 3.848], [-3.079, -1.088, 3.848], [0.005, -0.005, 5.394], [-1.541, -3.253, 5.401], [-3.087, -0.005, 5.39], [-4.621, -3.256, 5.399], [-6.157, -4.344, 5.378], [-7.698, -7.621, 5.359], [-3.084, -4.343, 5.38], [-4.619, -7.625, 5.419], [-7.7, -6.504, 6.869], [-3.08, -5.443, 6.895], [-6.162, -5.444, 6.892], [-3.092, -1.101, 6.941], [-6.152, -1.099, 6.953], [-1.543, -2.162, 6.969], [-4.622, -2.215, 6.983], [-4.621, -6.535, 6.986], [-7.701, -7.546, 8.339], [-6.212, -8.629, 8.425], [-3.036, -8.614, 8.436], [-3.024, -4.337, 8.414], [-6.216, -4.341, 8.408], [-1.541, -3.186, 8.515], [-4.62, -3.363, 8.542], [-4.627, -7.566, 8.613], [-4.598, -1.86, 10.341], [-7.664, -7.093, 10.49], [-4.629, -5.511, 10.392], [-1.574, -0.241, 10.689], [-1.521, -3.734, 10.736], [-5.714, -0.176, 13.403], [-5.662, -3.632, 13.405], [-5.738, -7.089, 13.398], [-2.656, -1.914, 13.426], [-2.691, -5.432, 13.438], [-1.582, -0.164, 16.099], [-7.735, -7.137, 16.117], [-4.658, -5.398, 16.126], [-1.578, -3.653, 16.089], [-4.652, -1.907, 16.129], [-5.726, -0.145, 18.798], [-5.736, -7.132, 18.845], [-2.648, -5.382, 18.793], [-5.729, -3.639, 18.792], [-2.656, -1.911, 18.847]]}}], "run_times": ["structure search with the learned potential PET-MAD (126 atoms): 530 s on 16 vCPUs (AMD EPYC).", "r²SCAN relaxation in our DFT code (126 atoms): 221 s on 16 vCPUs (AMD EPYC).", "r²SCAN single point in our DFT code (126 atoms): 287 s on 16 vCPUs (AMD EPYC)."]}